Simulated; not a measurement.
{"formula": "Gd3BiO3", "space_group": "C2/m", "property": "vacancy", "of": {"defect": "O vacancy", "site": ["O", "4i", 0.3391, 0, 0.9874], "charge": 0}, "method": {"name": "r²SCAN supercell, relaxed in a fixed cell", "program": "dft", "known_error": "In 25 pure metals the vacancy's energy was 0.3 eV from the measured one on average and up to 1.1 eV off, and O's in twelve oxides 0.8 eV and up to 1.9; no alloy or metallic compound was checked, and of magnetic compounds only two oxides, whose O vacancies were 0.3 and 0.9 eV too high."}, "notes": ["It is in an antiferromagnetic supercell of 84 atoms that repeats every 11.9 Å.", "In the compound the chemical potential of O is at most its element's, and wherever it is lower, the vacancy costs less by as much.", "Only the neutral defect was calculated, though in a crystal with a gap a charged one may cost less.", "An element's sites are numbered in the order in which the structure lists them.", "The values leave out spin–orbit coupling.", "The remaining notes are on the crystal's structure and ground state.", "r²SCAN can choose the wrong magnetic order, or give one to a crystal that really has none."], "caution": "The crystal's structure or ground state is in some doubt; see the notes after the results.", "values": {"formation_energy_with_its_atom_put_in_its_element_eV": 6.53, "the_same_with_no_atom_moved_eV": 6.72, "element_as": "O₂ molecules", "change_of_net_moment_muB": 0.0}, "structure": {"cell": {"a": 13.318, "b": 3.954, "c": 11.894, "beta": 118.65}, "sites": [["Gd", "4i", 0.1212, 0, 0.4404], ["Gd", "4i", 0.1292, 0, 0.9024], ["Gd", "4i", 0.3472, 0, 0.7953], ["Bi", "4i", 0.3797, 0, 0.3194], ["O", "4i", 0.0625, 0, 0.1957], ["O", "4i", 0.3105, 0, 0.5912], ["O", "4i", 0.3391, 0, 0.9874]], "relaxed_in": "r²SCAN", "starting_structure": "a calculated one from the Materials Project"}, "ground_state": {"method": "r²SCAN", "program": "dft", "energy_above_hull_meV_per_atom": 8, "magnetic_order": "antiferromagnetic"}, "notes_on_the_results": {"notes": ["Of the sites that DFT relaxed, the cheapest is O3.", "Relaxing moves the nearest atoms: 4 Gd by 0.08 Å outwards on average.", "The crystal's gap in r²SCAN is 0.58 eV, and the vacancy leaves no level deep in it, and no free electrons or holes. Its filled levels lie in the valence band or near it, so any electrons that it frees lie that low, which doesn't rule out a deep donor.", "A learned potential (PET-OMat) gave DFT its first guesses, and found no other low minimum by pushing the atoms around this vacancy. Also relaxed: O1, 0.04 eV higher (its largest move is Gd's 0.13 Å); O2, 0.12 eV higher (its largest move is Gd's 0.06 Å).", "The remaining notes are on the crystal's structure and ground state.", "The ground state's band edges weren't searched for again with spin–orbit coupling, so its gap with that may be too wide.", "At its size, the gap in r²SCAN is typically 20 to 40% too narrow, by our tests, and can be under half the real one."]}, "run_times": {"this_property": ["The learned potential PET-OMat, relaxations of a supercell with a vacancy (83 atoms, 3 defect positions): 35 s on 16 vCPUs (AMD EPYC).", "r²SCAN relaxation in a fixed cell, 4 runs (8 k-points, spin-polarised): from 3.2 min (84 atoms, 5 steps) to 6.3 min (83 atoms, 5 steps) on 16 vCPUs (AMD EPYC), summing to 18 min.", "r²SCAN single point, 5 runs (spin-polarised): from 16 s (28 atoms, 24 k-points) to 4.7 min (83 atoms, 8 k-points) on 16 vCPUs (AMD EPYC), summing to 11 min.", "r²SCAN single point, 3 runs (83 atoms, 36 k-points, spin-polarised): 5.7 to 10 min each on 32 vCPUs (AMD EPYC), summing to 22 min.", "Together these used 20 vCPU-hours.", "Its runs, timed or not, include those on the perfect crystal, but not any shared ones behind its element's energy."]}}